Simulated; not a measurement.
{"formula": "KGdCuO3", "space_group": "C2/m", "property": "magnetic ground state among collinear orders", "method": {"name": "r²SCAN", "program": "dft", "known_error": "On compounds whose moments are Gd's in our tests, it told rightly whether a magnet has a net moment or is an antiferromagnet in 74 of 88, and gave a net moment to 14 of the 68 antiferromagnets. Its competing phases and elements may have used any of our builds. Put on one zero, their energies agreed within 0.13 meV per atom in nine of ten, but about one magnetic run in fifty ended in another state."}, "notes": ["The moments are spins alone, and a site's is that within a sphere whose radius is about 0.4 of its atom's shortest bond.", "A label such as O2 counts that element's sites, in the structure's order."], "caution": "Some of these results are doubtful; see the notes after them.", "structure": {"cell": {"a": 12.83, "b": 3.831, "c": 7.252, "beta": 104.59}, "sites": [["K", "4i", 0.1435, 0, 0.0628], ["Gd", "4i", 0.1501, 0, 0.5768], ["Cu", "4i", 0.4924, 0, 0.7123], ["O", "4i", 0.0072, 0, 0.3005], ["O", "4i", 0.3343, 0, 0.632], ["O", "4i", 0.3527, 0, 0.231]], "relaxed_in": "r²SCAN", "starting_structure": "a calculated one, made by putting other elements into a structure from the Materials Project or the Crystallography Open Database and relaxing it with the learned potential PET-OMat"}, "values": {"magnetic_order": "antiferromagnetic", "kind_of_order_is_decided_in_this_method": true, "net_moment_μB_per_formula_unit": 0.0, "site_moments_μB": {"Gd": [6.86, -6.86], "Cu": [0.48, -0.48], "O2": [0.05, -0.05], "O3": [0.08, -0.08]}, "list_of_orders": [{"order": "the ground state's order (spins opposed in all of the Cu–Cu pairs at 3.11 Å, all at 3.85 Å, all at 4.15 Å and none of the Cu–Gd pairs at 4.24 Å)", "energy_meV_per_magnetic_atom": -77}, {"order": "spins opposed in all of the Cu–Cu pairs at 3.11 Å, all at 3.85 Å, none at 4.15 Å and none of the Cu–Gd pairs at 4.24 Å", "energy_meV_per_magnetic_atom": -77}, {"order": "spins opposed in none of the Cu–Cu pairs at 3.11 Å, all at 3.85 Å, all at 4.15 Å and none of the Cu–Gd pairs at 4.24 Å", "energy_meV_per_magnetic_atom": -76}, {"order": "parallel spins (no moment on Cu)", "energy_meV_per_magnetic_atom": 0}]}, "ground_state": {"method": "r²SCAN", "program": "dft", "energy_above_hull_meV_per_atom": 0}, "notes_on_the_results": {"notes": ["By their coarse meshes of k-points, the list's energies can be several meV off.", "Spins are opposed in half of the Gd–Gd pairs at 3.59 Å and in none at 3.73 Å. The spins form (110) layers 1.1 to 2.6 Å apart, two up and two down. The pairs of Cu spins that O bridges at over 140° are Cu–O–Cu at 3.83 Å (174°), all opposed.", "This is the lowest state found from 27 collinear starts. The list's distances and energies, per Gd, are from rougher runs with fewer k-points, on the structure relaxed from parallel spins. With the two compared states relaxed and with the full k-points, this state lies 86 meV per Gd below parallel spins. The list leaves out further states, from −76 up. In the list, the state at 0 is a metal.", "Without a U, the gap in r²SCAN of a compound with moments on an open d shell can be several times too narrow."]}}